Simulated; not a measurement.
{"formula": "BaPdSb", "space_group": "P6_3/mmc", "property": "optical response and colour of a metal", "method": {"name": "r²SCAN+rVV10", "program": "dft", "known_error": "In our tests on 21 metals, its reflectance near 633 nm missed the measured one by 4 percentage points in the median, but by 19 to 28 in copper, TiN and AuAl₂, and in an earlier test by 38 in VN."}, "notes": ["The spectrum is that of independent particles, without local fields or spin–orbit coupling. The free electrons' damping isn't calculated, but taken as 0.1 eV. The transitions between bands are smeared by 0.1 eV, and their lifetimes, which would smooth peaks and dips, are left out.", "The lowest plasmon is taken as the first energy at which ε₁ rises through zero with an ε₂ under 2, or under 5 if that zero is sharp. The strongest peak of energy loss can lie far higher."], "structure": {"cell": {"a": 4.576, "c": 9.827}, "sites": [["Ba", "2a", 0, 0, 0], ["Pd", "2c", "1/3", "2/3", 0.25], ["Sb", "2d", "1/3", "2/3", 0.75]], "relaxed_in": "r²SCAN+rVV10", "starting_structure": "a calculated one from the Alexandria database"}, "values": {"unscreened_plasma_energy_of_free_electrons_eV": 4.14, "least_unscreened_plasma_energy_over_polarisations_eV": 1.01, "polarisation_of_plasmon_and_onset": "across c", "lowest_plasmon_eV": 2.89, "interband_onset_eV": null, "width_of_clear_window_above_plasmon_eV": 0.0, "reflectance_percent": {"450 nm": 36, "550 nm": 48, "633 nm": 50, "650 nm": 49}, "permittivity_at_633_nm": {"ε1": -0.9, "ε2": 11}, "dip_in_reflectance": {"wavelength_nm": 410, "reflectance_percent": 17}, "interband_ε2": {"0.5 eV": 2.3, "0.75 eV": 12, "1 eV": 21, "1.25 eV": 7.0, "1.5 eV": 5.3, "2 eV": 9.5, "3 eV": 4.5, "5 eV": 6.3}, "plasmonic_quality_−ε1/ε2_at_633_nm": 0.08, "colour_CIELAB": {"L*": 75, "a*": -4, "b*": 14, "C*": 15}, "sunlight_absorbed_by_an_opaque_piece_percent": 50, "daylight_through_a_10_nm_film_percent": 45, "width_of_hyperbolic_range_eV": 0.41, "absorption_of_a_small_sphere_in_water_um2_per_um3": {"400 to 700 nm": 31, "700 to 1350 nm": 7.3}, "mean_interband_ε2_from_800_to_2500_nm": 11}, "ground_state": {"method": "r²SCAN+rVV10", "program": "dft", "energy_above_hull_meV_per_atom": 0, "magnetic_order": "none"}, "notes_on_the_results": {"notes": ["A reflectance is a flat surface's at normal incidence, and the colour is that of its mirror reflection in daylight. They and ε are means over polarisations. The film is free-standing, and the sunlight is AM1.5G. The sphere is far smaller than the wavelength, and a value for a range is a mean over photon energy. The dip is the lowest clear local minimum from 390 to 750 nm, and its place is only rough.", "The crystal is so anisotropic that the film is calculated from the whole tensor of ε, and not from its mean. The film's value is the daylight that passes through flat grains which are much wider than the wavelength, averaged over all their orientations, for unpolarised light that falls face on. A single crystal 10 nm thick would pass 42 to 51%, depending on its orientation. A film whose grains are far smaller than its thickness would pass 45%, by Bruggeman's effective medium. We haven't tested either model of the grains against a measured film, and grains of a size between them can give a value outside both.", "The free electrons' plasma energy is 4.14 eV (5.0 across c and 1.0 along c). The plasmon is given for light polarised across c, where the crystal conducts best. With the transitions between bands, the lowest plasmon lies at 2.89 eV, where that polarisation's ε₁ rises through zero and ε₂, with the free electrons' part, is 1.8. By axis, the lowest plasmons are: 2.89 eV across c and none under 8 eV (a zero at 0.29 eV is too damped) along c.", "Up to 8 eV, the mean ε₂ of the transitions between bands has local peaks of 24 at 0.9 eV, 12 at 1.9 eV and 8.3 at 4.0 eV. For light polarised across c, the ε₂ of the transitions between bands is already over 1 at 0.3 eV, the lowest energy that is looked at, so no onset is given. It is over 1 at the plasmon, so no clear window, in which it would stay under 1, opens there.", "At 633 nm, by axis, ε is −5.9 + 11i across c and 9.1 + 9.5i along c. Depending on the polarisation, it reflects 58% across c and 36% along c, a contrast of 22 points.", "Between 0.5 and 5 eV, a small sphere of it in water absorbs with its most prominent peak at 2.64 eV, where its cross-section for each volume is 59 μm² per μm³ and ε is −2.2 + 2.9i for the polarisation that absorbs most. The sphere's plasmon needs ε₁ near −3.5 and a small ε₂.", "From 1.07 eV to 1.48 eV the crystal is hyperbolic: ε₁ is negative for one polarisation and positive for another, and in both larger in size than ε₂. The loss matters least at 1.24 eV, where ε is −18 + 11i across c and 11 + 1.2i along c. Its lower end is set by the negative ε₁, and just beyond it ε is −25 + 26i across c. Its upper end is set by the negative ε₁, and just beyond it ε is −7.8 + 7.9i across c. The next widest such range is from 0.34 to 0.69 eV."]}, "run_times": {"this_property": ["r²SCAN+rVV10 single point with independent-particle optics (6 atoms, 500 k-points, 113 bands, k·p interpolation between the k-points): 63 s on 4 vCPUs (AMD EPYC)."]}}